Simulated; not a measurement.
{"series": "Au_S in monolayer MoS₂", "what_changes": "the biaxial strain", "about": "These values are gathered from the members' own records, and the series may have further members that aren't given here. A pair of members is compared in the methods that have both. The methods disagree on it if two put it in opposite orders, each by more than any stated margin, and it's otherwise too close to tell if one is within that margin. Signs are counted likewise. A percentage is null where the mean size is within the margin. Agreement between methods doesn't show that they're right.", "quantities": [{"quantity": "the neutral defect's formation energy, with every element from its own phase, in eV", "methods_and_checks": ["Plane-wave DFT, of single defects or pairs in free-standing monolayers, in cells of 72 to 252 sites at Γ, with no spin–orbit coupling. Each charge's lowest shape and spin was searched for, and charged cells are corrected to a lone defect. HSE06, r²SCAN+rVV10 and rev-vdW-DF2 are relaxed on their own lattices. The screened hybrid, whose exact exchange follows the sheet's screening, is a single point on HSE06's structure. X_Y is X on a site of Y, v a vacancy, ad an adatom and i an interstitial. The levels missed their lab check, by about 15% of the gap against 12 that were measured on substrates, and ordered those no better than chance. HSE06's type of doping was right in 24 of 26 cases. No formation energy was checked against a measurement."], "members": [{"member": "-2%", "HSE06": 3.33, "r²SCAN+rVV10": 3.52, "rev-vdW-DF2": 3.31}, {"member": "0%", "HSE06": 3.36, "r²SCAN+rVV10": 3.55, "rev-vdW-DF2": 3.34}, {"member": "+2%", "HSE06": 3.33, "r²SCAN+rVV10": 3.52, "rev-vdW-DF2": 3.32}, {"member": "+4%", "HSE06": 3.24, "r²SCAN+rVV10": 3.42, "rev-vdW-DF2": 3.23}], "agreement": {"margin": 0.1, "all methods": {"on_each_member's_sign": {"agree": 4, "disagree": 0}, "on_each_pair's_order": {"agree": 1, "disagree": 0, "too_close_to_tell": 5}}, "r²SCAN+rVV10 against HSE06": {"on_each_member's_sign": {"agree": 4, "disagree": 0}, "on_each_pair's_order": {"agree": 1, "disagree": 0, "too_close_to_tell": 5}, "mean_difference": 0.187, "mean_absolute_difference_as_percent_of_the_mean_size": 5.7, "mean_absolute_difference_in_changes_between_members_as_percent_of_their_mean_size": null}, "rev-vdW-DF2 against HSE06": {"on_each_member's_sign": {"agree": 4, "disagree": 0}, "on_each_pair's_order": {"agree": 1, "disagree": 0, "too_close_to_tell": 5}, "mean_difference": -0.015, "mean_absolute_difference_as_percent_of_the_mean_size": 0.5, "mean_absolute_difference_in_changes_between_members_as_percent_of_their_mean_size": null}}}, {"quantity": "the (+1/0) level, in eV above the middle of each method's own gap", "methods_and_checks": ["Plane-wave DFT, of single defects or pairs in free-standing monolayers, in cells of 72 to 252 sites at Γ, with no spin–orbit coupling. Each charge's lowest shape and spin was searched for, and charged cells are corrected to a lone defect. HSE06, r²SCAN+rVV10 and rev-vdW-DF2 are relaxed on their own lattices. The screened hybrid, whose exact exchange follows the sheet's screening, is a single point on HSE06's structure. X_Y is X on a site of Y, v a vacancy, ad an adatom and i an interstitial. The levels missed their lab check, by about 15% of the gap against 12 that were measured on substrates, and ordered those no better than chance. HSE06's type of doping was right in 24 of 26 cases. No formation energy was checked against a measurement."], "members": [{"member": "-2%", "note": "HSE06's gap is 2.50 eV.", "HSE06": -0.26, "screened hybrid": -0.22, "r²SCAN+rVV10": -0.22, "rev-vdW-DF2": -0.17}, {"member": "0%", "note": "HSE06's gap is 2.22 eV.", "HSE06": -0.18, "screened hybrid": -0.15, "r²SCAN+rVV10": -0.18, "rev-vdW-DF2": -0.16}, {"member": "+2%", "note": "HSE06's gap is 1.75 eV.", "HSE06": -0.21, "screened hybrid": -0.2, "r²SCAN+rVV10": -0.23, "rev-vdW-DF2": -0.19}, {"member": "+4%", "note": "HSE06's gap is 1.29 eV.", "HSE06": -0.28, "screened hybrid": -0.26, "r²SCAN+rVV10": -0.3, "rev-vdW-DF2": -0.24}], "agreement": {"margin": 0.1, "all methods": {"on_each_member's_sign": {"agree": 4, "disagree": 0}, "on_each_pair's_order": {"agree": 0, "disagree": 0, "too_close_to_tell": 6}}, "screened hybrid against HSE06": {"on_each_member's_sign": {"agree": 4, "disagree": 0}, "on_each_pair's_order": {"agree": 0, "disagree": 0, "too_close_to_tell": 6}, "mean_difference": 0.025, "mean_absolute_difference_as_percent_of_the_mean_size": 10.8, "mean_absolute_difference_in_changes_between_members_as_percent_of_their_mean_size": null}, "r²SCAN+rVV10 against HSE06": {"on_each_member's_sign": {"agree": 4, "disagree": 0}, "on_each_pair's_order": {"agree": 0, "disagree": 0, "too_close_to_tell": 6}, "mean_difference": 0.0, "mean_absolute_difference_as_percent_of_the_mean_size": 8.6, "mean_absolute_difference_in_changes_between_members_as_percent_of_their_mean_size": null}, "rev-vdW-DF2 against HSE06": {"on_each_member's_sign": {"agree": 4, "disagree": 0}, "on_each_pair's_order": {"agree": 0, "disagree": 0, "too_close_to_tell": 6}, "mean_difference": 0.0425, "mean_absolute_difference_as_percent_of_the_mean_size": 18.3, "mean_absolute_difference_in_changes_between_members_as_percent_of_their_mean_size": null}}}, {"quantity": "the (0/-1) level, in eV above the middle of each method's own gap", "methods_and_checks": ["Plane-wave DFT, of single defects or pairs in free-standing monolayers, in cells of 72 to 252 sites at Γ, with no spin–orbit coupling. Each charge's lowest shape and spin was searched for, and charged cells are corrected to a lone defect. HSE06, r²SCAN+rVV10 and rev-vdW-DF2 are relaxed on their own lattices. The screened hybrid, whose exact exchange follows the sheet's screening, is a single point on HSE06's structure. X_Y is X on a site of Y, v a vacancy, ad an adatom and i an interstitial. The levels missed their lab check, by about 15% of the gap against 12 that were measured on substrates, and ordered those no better than chance. HSE06's type of doping was right in 24 of 26 cases. No formation energy was checked against a measurement."], "members": [{"member": "-2%", "note": "HSE06's gap is 2.50 eV.", "HSE06": 0.71, "screened hybrid": 0.77, "r²SCAN+rVV10": 0.76, "rev-vdW-DF2": 0.82}, {"member": "0%", "note": "HSE06's gap is 2.22 eV.", "HSE06": 0.74, "screened hybrid": 0.79, "r²SCAN+rVV10": 0.76, "rev-vdW-DF2": 0.79}, {"member": "+2%", "note": "HSE06's gap is 1.75 eV.", "HSE06": 0.65, "screened hybrid": 0.68, "r²SCAN+rVV10": 0.63, "rev-vdW-DF2": 0.7}, {"member": "+4%", "note": "HSE06's gap is 1.29 eV.", "HSE06": 0.51, "screened hybrid": 0.54, "r²SCAN+rVV10": 0.49, "rev-vdW-DF2": 0.57}], "agreement": {"margin": 0.1, "all methods": {"on_each_member's_sign": {"agree": 4, "disagree": 0}, "on_each_pair's_order": {"agree": 3, "disagree": 0, "too_close_to_tell": 3}}, "screened hybrid against HSE06": {"on_each_member's_sign": {"agree": 4, "disagree": 0}, "on_each_pair's_order": {"agree": 3, "disagree": 0, "too_close_to_tell": 3}, "mean_difference": 0.0425, "mean_absolute_difference_as_percent_of_the_mean_size": 6.5, "mean_absolute_difference_in_changes_between_members_as_percent_of_their_mean_size": 14.7}, "r²SCAN+rVV10 against HSE06": {"on_each_member's_sign": {"agree": 4, "disagree": 0}, "on_each_pair's_order": {"agree": 3, "disagree": 0, "too_close_to_tell": 3}, "mean_difference": 0.0075, "mean_absolute_difference_as_percent_of_the_mean_size": 4.2, "mean_absolute_difference_in_changes_between_members_as_percent_of_their_mean_size": 33.3}, "rev-vdW-DF2 against HSE06": {"on_each_member's_sign": {"agree": 4, "disagree": 0}, "on_each_pair's_order": {"agree": 3, "disagree": 0, "too_close_to_tell": 3}, "mean_difference": 0.0675, "mean_absolute_difference_as_percent_of_the_mean_size": 10.3, "mean_absolute_difference_in_changes_between_members_as_percent_of_their_mean_size": 25.3}}}]}